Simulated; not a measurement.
{"formula": "CsRb3O2", "space_group": "Pn-3m", "property": "relaxed structure and formation energy", "method": {"name": "r²SCAN+rVV10", "program": "dft"}, "notes": ["A learned potential took the relaxation's first steps, and DFT finished it. No distortion of lower symmetry was looked for, except any that an order of spins or orbitals brings, so the crystal may be unstable against one.", "The hull is built from a list of measured and predicted phases of these elements, in the same method. Most of those were relaxed by a learned potential and then loosely by DFT, which in a few left the potential's cell as it was.", "The formation energy is relative to bcc Cs, bcc Rb and O₂ molecules.", "Our list of phases has no other structure of this formula, so none was compared.", "The gap in r²SCAN+rVV10 is typically 20 to 30% too narrow, by our tests."], "structure": {"origin_choice": 2, "cell": {"a": 6.806}, "sites": [["Cs", "2a", 0.25, 0.25, 0.25], ["Rb", "6d", 0.25, 0.75, 0.75], ["O", "4b", 0, 0, 0]], "relaxed_in": "r²SCAN+rVV10", "before_relaxation": {"source": "a calculated one from the Alexandria database", "space_group": "Pn-3m", "origin_choice": 2, "cell": {"a": 6.989}, "sites": [["Cs", "2a", 0.25, 0.25, 0.25], ["Rb", "6d", 0.25, 0.75, 0.75], ["O", "4b", 0, 0, 0]]}}, "values": {"formation_energy_eV_per_atom": -1.116, "energy_above_hull_meV_per_atom": 25, "cohesive_energy_eV_per_atom": 2.61, "band_gap_eV": 1.71, "gap_is_direct": true, "least_direct_gap_eV": 1.71, "density_g_per_cm3": 4.44, "volume_Å3_per_atom": 26.27, "magnetic_order": "none", "dimensions_of_bonding": 3, "is_polar": false, "nearest_neighbours_Å": {"Cs–O": 2.95, "Rb–O": 2.95}, "neighbours": {"Cs": "4 O at 2.95 Å [CsO₄ tetrahedron]", "Rb": "4 O at 2.95 Å [RbO₄ tetrahedron]", "O": "2 Cs at 2.95 Å and 6 Rb at 2.95 Å [OCs₂Rb₆ cube]"}, "shortest_distances_of_other_pairs_Å": {"Cs–Rb": 3.4, "Rb–Rb": 3.4}, "lowest_mixture_of_other_formulas": [{"formula": "Rb2O", "space_group": "Fm-3m", "share_of_atoms": 0.75, "formation_energy_eV_per_atom": -1.123, "structure_is_from": "the Materials Project"}, {"formula": "Cs2O", "space_group": "R-3m", "share_of_atoms": 0.25, "formation_energy_eV_per_atom": -1.195, "structure_is_from": "the Materials Project"}], "energy_above_that_mixture_meV_per_atom": 25}, "notes_on_the_results": {"notes": ["No moments survive from a start with parallel spins.", "The band gap is direct, at Γ."], "on_the_method": {"known_error": "On compounds with a large volume per atom in our tests, it missed measured formation enthalpies by 0.06 eV per atom and volumes by 1.7% on average. Its competing phases and elements may have used any of our builds. Put on one zero, their energies agreed within 0.13 meV per atom in nine of ten, but about one magnetic run in fifty ended in another state."}}, "run_times": {"relaxation_and_ground_state": ["The learned potential PET-MAD, first guess at the structure, which DFT may not use (12 atoms): 11 s on 4 vCPUs (AMD EPYC).", "r²SCAN+rVV10 single point, 2 runs (12 atoms): 10 s (128 k-points) and 19 s (32 k-points, spin-polarised) on 4 vCPUs (Intel Xeon).", "r²SCAN+rVV10 relaxation (12 atoms, 32 k-points, 5 steps): 17 s on 4 vCPUs (Intel Xeon).", "r²SCAN+rVV10 single point with band energies, 2 runs (12 atoms, 32 k-points): 10 s (bands at 19 k-points) and 10 s (bands at 2 k-points) on 4 vCPUs (Intel Xeon).", "Together these used 5.1 vCPU-minutes."]}}